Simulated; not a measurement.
{"formula": "CaLaFeTaO6", "space_group": "Pc", "property": "magnetic ground state among collinear orders", "method": {"name": "r²SCAN+U (U = 2.5 eV on Fe)", "program": "dft", "known_error": "On oxides and halides with a U in our tests, it told rightly whether a magnet has a net moment or is an antiferromagnet in 158 of 184, missed measured ordered moments by 0.3 μB on average, and gave an order to 10 of 11 that really have none. Its competing phases and elements may have used one too. Put on one zero, their energies agreed within 0.13 meV per atom in nine of ten, but about one magnetic run in fifty ended in another state."}, "notes": ["The moments are spins alone, and a site's is that within a sphere whose radius is about 0.4 of its atom's shortest bond.", "A label such as O4 counts that element's sites, in the structure's order.", "The values with spin–orbit coupling rest on a further run, with no atom moved and the spins started along c. All the others leave it out.", "In our tests on oxides, the gap in r²SCAN with a U missed measured ones by 0.5 eV on average, and was about as often too wide as too narrow."], "caution": "Some of these results are doubtful; see the notes after them.", "structure": {"cell": {"a": 5.588, "b": 5.774, "c": 9.545, "beta": 125.11}, "sites": [["Ca", "2a", 0, 0.1927, 0], ["La", "2a", 0.469, 0.3012, 0.4962], ["Fe", "2a", 0.2345, 0.2504, 0.7487], ["Ta", "2a", 0.7323, 0.2462, 0.2466], ["O", "2a", 0.0659, 0.0559, 0.2953], ["O", "2a", 0.3962, 0.4349, 0.1995], ["O", "2a", 0.4934, 0.0354, 0.6987], ["O", "2a", 0.5884, 0.2763, 0.0026], ["O", "2a", 0.8873, 0.2175, 0.4938], ["O", "2a", 0.9688, 0.4657, 0.7997]], "relaxed_in": "r²SCAN+U (U = 2.5 eV on Fe)", "starting_structure": "a calculated one from the Materials Project"}, "values": {"magnetic_order": "antiferromagnetic", "kind_of_order_is_decided_in_this_method": true, "net_moment_μB_per_formula_unit": 0.0, "site_moments_μB": {"Fe": [3.45, -3.45], "O4": [0.03, -0.03], "O5": [0.03, -0.03], "O6": [0.03, -0.03]}, "with_spin_orbit": {"sizes_of_spin_moments_μB": {"Fe": 3.45}}, "without_it_on_the_same_k_points": {"sizes_of_spin_moments_μB": {"Fe": 3.45}}, "list_of_orders": [{"order": "the ground state's order (spins opposed in all of the Fe–Fe pairs at 5.58 Å, none at 5.63 Å and none at 5.77 Å)", "energy_meV_per_magnetic_atom": -4.5}, {"order": "spins opposed in 1/3 of the Fe–Fe pairs at 5.58 Å, all at 5.63 Å and none at 5.77 Å", "energy_meV_per_magnetic_atom": -4.0}, {"order": "spins opposed in 1/3 of the Fe–Fe pairs at 5.58 Å, half at 5.63 Å and all at 5.77 Å", "energy_meV_per_magnetic_atom": -4.0}, {"order": "spins opposed in 2/3 of the Fe–Fe pairs at 5.58 Å, half at 5.63 Å and none at 5.77 Å", "energy_meV_per_magnetic_atom": -3.1}, {"order": "parallel spins", "energy_meV_per_magnetic_atom": 0}]}, "ground_state": {"method": "r²SCAN+U", "program": "dft", "energy_above_hull_meV_per_atom": 0}, "notes_on_the_results": {"notes": ["By their coarse meshes of k-points, the list's energies can be several meV off.", "The lowest calculated mixture of competing phases rests on the fitted energy of Fe, with which that metal's compounds are usually off by 0.1 eV for each of its atoms, and seldom by over 0.3. Alloys and other metal-rich compounds of Fe are left out in r²SCAN+U, and one of them might lower the mixture.", "Spins are opposed in all of the Fe–Fe pairs at 5.58 Å and in none at 5.63 Å. The spins form alternating (1 0 −2) layers, 4.5 Å apart.", "This is the lowest state found from 13 collinear starts. The list's distances and energies, per Fe, are from rougher runs with fewer k-points, on the structure relaxed from parallel spins. With the full k-points, and relaxed only where that promised a gain, this state lies 4.5 meV per Fe below parallel spins. Relaxing this order promised next to no gain, so its structure is the one to which the parallel start relaxed. The list leaves out further states, from −1.9 up.", "The electrons with a U may settle in several states, and this is the lowest that a search found in this cell."]}}